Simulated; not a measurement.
{"formula": "Mg2RhGe", "space_group": "R3m", "property": "electric field gradients and quadrupole couplings", "method": {"name": "r²SCAN", "program": "dft", "known_error": "In our tests on 74 crystals, 83 quadrupole couplings of various elements lay typically 10% from the measured ones, and within 25% four times in five, though small ones can be far off."}, "notes": ["The gradients are for atoms at rest. Vzz is the tensor's principal value of largest size. A coupling is the size of eQVzz/h, for the isotope's tabulated quadrupole moment Q (Stone, IAEA, INDC(NDS)-0833, 2021). A site's number counts its element's sites in the structure's order."], "caution": "Some of these results are doubtful; see the notes after them.", "values": {"sites": {"Mg1": {"Vzz_1e21_V_per_m2": 1.2, "asymmetry": 0.0, "Vzz_axis": "along c (along its bonds to Ge and Mg)", "isotope": "25Mg", "quadrupole_coupling_size_MHz": 5.78, "highest_NQR_line_MHz": 1.74}, "Mg2": {"Vzz_1e21_V_per_m2": -0.87, "asymmetry": 0.0, "Vzz_axis": "along c (along its bonds to Mg and Rh)", "isotope": "25Mg", "quadrupole_coupling_size_MHz": 4.17, "highest_NQR_line_MHz": 1.25}, "Rh": {"Vzz_1e21_V_per_m2": 4.45, "asymmetry": 0.0}, "Ge": {"Vzz_1e21_V_per_m2": 11.5, "asymmetry": 0.0, "isotope": "73Ge", "quadrupole_coupling_size_MHz": 54.4, "highest_NQR_line_MHz": 9.06}}}, "structure": {"cell": {"a": 4.271, "c": 13.457}, "sites": [["Mg", "3a", 0, 0, 0], ["Mg", "3a", 0, 0, 0.2148], ["Rh", "3a", 0, 0, 0.4236], ["Ge", "3a", 0, 0, 0.7752]], "relaxed_in": "r²SCAN", "starting_structure": "a calculated one from the Alexandria database"}, "ground_state": {"method": "r²SCAN", "program": "dft", "energy_above_hull_meV_per_atom": 84, "magnetic_order": "none"}, "notes_on_the_results": {"notes": ["At Rh and Ge, a coarser mesh of k-points may change the gradient by up to a quarter, or by 0.04 × 10²¹ V/m² where it is small.", "The remaining notes are on the crystal's structure and ground state.", "The crystal lies 84 meV per atom above another structure of this formula, one from OQMD in space group P6_3/mmc."]}, "run_times": {"this_property": ["r²SCAN single point with electric field gradients, 2 runs (4 atoms): 16 s (6,400 k-points) and 49 s (15,680 k-points) on 16 vCPUs (Intel Xeon)."]}}